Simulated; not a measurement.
{"formula": "Gd3AlC", "space_group": "Pm-3m", "property": "vacancy", "of": {"defect": "Gd vacancy", "charge": 0}, "method": {"name": "r²SCAN supercell, relaxed in a fixed cell", "program": "dft", "known_error": "In 25 pure metals the vacancy's energy was 0.3 eV from the measured one on average and up to 1.1 eV off; no alloy or metallic compound was checked, and of magnetic compounds only two oxides, whose O vacancies were 0.3 and 0.9 eV too high."}, "notes": ["It is in an antiferromagnetic supercell of 50 atoms that repeats every 11.0 Å.", "In the compound the chemical potential of Gd is at most its element's, and wherever it is lower, the vacancy costs less by as much.", "The remaining notes are on the crystal's structure and ground state.", "r²SCAN can choose the wrong magnetic order in a metal."], "caution": "The crystal's structure or ground state is in some doubt; see the notes after the results.", "values": {"formation_energy_with_its_atom_put_in_its_element_eV": 3.53, "the_same_with_no_atom_moved_eV": 4.52, "element_as": "ferromagnetic hcp Gd (space group P6_3/mmc)", "change_of_net_moment_muB": 8.1}, "structure": {"cell": {"a": 4.944}, "sites": [["Gd", "3c", 0, 0.5, 0.5], ["Al", "1a", 0, 0, 0], ["C", "1b", 0.5, 0.5, 0.5]], "relaxed_in": "r²SCAN", "starting_structure": "a calculated one from the Materials Project"}, "ground_state": {"method": "r²SCAN", "program": "dft", "energy_above_hull_meV_per_atom": 0, "magnetic_order": "antiferromagnetic"}, "notes_on_the_results": {"notes": ["A magnetic order or a slight distortion makes its Gd atoms unlike, and this is the cheapest that was calculated.", "Relaxing moves the nearest atoms: 2 C by 0.14 Å outwards.", "A learned potential (PET-OMat) gave DFT its first guesses, and found no other low minimum by pushing the atoms around this vacancy. From the undistorted crystal, DFT reached the same energy. Also relaxed: another Gd, at the same energy (its largest move is Gd's 0.39 Å).", "The remaining notes are on the crystal's structure and ground state.", "In its magnetic order, a distortion strains the crystal by up to 0.3% and shifts atoms by up to 0.05 Å, which is averaged out in the structure that is given."]}, "run_times": {"this_property": ["The learned potential PET-OMat, relaxations of a supercell with a vacancy (49 atoms, 2 defect positions): 33 s on 16 vCPUs (AMD EPYC).", "r²SCAN relaxation in a fixed cell, 5 runs (18 k-points, spin-polarised): from 3.5 min (50 atoms, 6 steps) to 4.7 min (49 atoms, 6 steps) on 16 vCPUs (AMD EPYC), summing to 20 min.", "r²SCAN single point, 3 runs (spin-polarised): from 72 s (10 atoms, 720 k-points) to 2.1 min (49 atoms, 18 k-points) on 16 vCPUs (AMD EPYC), summing to 5.3 min.", "r²SCAN single point (10 atoms, 90 k-points, spin-polarised): 33 s on 4 vCPUs (AMD EPYC).", "r²SCAN single point, 2 runs (49 atoms, 144 k-points, spin-polarised): 8.7 to 9.1 min each on 32 vCPUs (AMD EPYC).", "Together these used 16 vCPU-hours.", "Its runs, timed or not, include those on the perfect crystal, but not any shared ones behind its element's energy."]}}